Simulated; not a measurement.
{"molecule": "MoO(NMe2)2", "what": "How bis(dimethylamido)oxomolybdenum ionises, takes up an electron and breaks into ions, in the gas", "formula": "C4H12MoN2O", "ligands": {"NMe2": "dimethylamido"}, "about": "Each species is calculated as one molecule in vacuum, in its lowest form found. Molecules are chosen to fill series, and some have never been made.", "series": ["The ions of Mo(O)X2, in the gas", "The ions of MoOₙ(NMe2)2, in the gas", "The ions of MoO(NMe2)ₙ, in the gas", "Ions by the loss of O from Mo(O)X2, in the gas", "Ions by the loss of O from MoO(NMe2)ₙ, in the gas", "Ions by the loss of X from Mo(O)X2, in the gas", "Ions by the loss of NMe2 from MoOₙ(NMe2)2, in the gas"], "method": {"program": "PySCF 2.15.1, with density fitting. Our own code converges most of its orbitals, by direct minimisation, moves the atoms, and does some of its sums in a faster order.", "structures": "Relaxed in ωB97X-D3(BJ) and def2-TZVP (def2-SVP on C and H past 12 atoms), with core potentials beyond Kr, and with diffuse s and p functions for an anion. Differences of its forces gave the harmonic vibrations. Hirshfeld's charges and spins rest on spherical, spin-restricted Hartree–Fock atoms in their ground configurations, with fractional fillings.", "search": "A neutral's shapes, conformers and spins were searched with the learned potential OrbMol-v2, and then with DFT. Each ion was relaxed in its likely spins, first in def2-SVP, from the neutral's structure, from forms that the potential proposed and, with up to 8 atoms, from stretched and bent ones. NMe2⁺ also started with a hydrogen moved on to the radical's N, O or S. An ion is given in the lowest form that any start reached, even if its bonds changed. Other isomers weren't searched for, and may lie lower.", "energies": "Differences of single points on those structures, with all electrons and scalar relativity (X2C), in x2c-TZVPPall with diffuse s, p and d functions (on H, x2c-TZVPall with a diffuse s). Each electronic state is the lowest found in ωB97X-D3(BJ), and the other methods start from it. Open shells are unrestricted, and so is a singlet where that was found to lower it. The main method is ωB97M-V, whose VV10 term is added after convergence, and B2GP-PLYP is a double hybrid. Each species has the spin that is lowest in ωB97M-V, unless all three other functionals put another lower. PBE0, and r²SCAN more so, tend to spread a hole or an extra electron too widely, which makes such ions too stable. An anion counts only if it holds its electron, in ωB97M-V and at its own structure, since the energy of one that doesn't depends on the basis.", "shared_terms": "Every method's value includes the same spin–orbit shift, from two-component X2C with Boettger's screening, in a split-valence basis, with 30% exact and 70% non-collinear Slater exchange, whose spin part is scaled where a transition metal's spin would otherwise change. In tests that scaling itself lowered a state by up to 0.14 eV (2% of an ionisation energy), and which states had it isn't recorded. The shift can also miss much of a degenerate level's lowering, which matters most in small radicals of heavy metals. Adiabatic values and thresholds are for 0 K, with the same unscaled zero-point energies. Vertical ones have none. An affinity is positive where the anion lies below the neutral.", "neutrals_whose_search_was_refined_in_PBE0-D3(BJ)_in_dft": ["Mo(NMe2)2", "NMe2"]}, "checks_against_measurements": ["On 24 measured vertical ionisation energies of transition metals' compounds (d⁰ and d¹⁰ halides and oxides, metallocenes and two carbonyls), ωB97M-V is off by a mean of 0.22 eV (2.3%), which passes the limit of 5% that was set beforehand, as do its trends. It had no case like this one, so this counts as unchecked.", "On 23 measured adiabatic ionisation energies of transition metals' compounds (small oxides, carbonyls, Cp compounds and three monofluorides), ωB97M-V is off by a mean of 0.22 eV (2.9%), which passes the limit of 5% that was set beforehand, as do its trends. It had no case like this one, so this counts as unchecked.", "On 36 measured adiabatic electron affinities of transition metals' compounds (mostly oxides and carbonyls, with only two halides), ωB97M-V is off by a mean of 0.20 eV (9.8%), which passes the limit of 12% that was set beforehand, as do its trends. It had no case like this one, so this counts as unchecked.", "On 14 measured vertical detachment energies (two thirds of them of metal halides' closed-shell anions), ωB97M-V is off by a mean of 0.13 eV (2.7%), but that is too few to judge. It gave no value for 1 more. Its mean signed error is -2.0%, and its largest is 0.22 eV. Its differences between related molecules are 17% off, and 5 of the 5 that are clearly not zero have the right sign. The other methods' mean errors are PBE0-D3(BJ) 11.1% on 14, r²SCAN-D4 15.0% on 14, B2GP-PLYP-D3(BJ) 5.4% on 14, CCSD(T) 1.2% on 14.", "On 16 measured thresholds of dissociative ionisation (of halomethanes, three hydrides and three carbonyls), ωB97M-V is off by a mean of 0.25 eV (2.1%), which passes the limit of 3% that was set beforehand, as do its trends. It had no case like this one, so this counts as unchecked.", "Vertical affinities and the other thresholds have no check of their own."], "check_of_the_search": "120 of these molecules, of up to 25 atoms, were drawn at random and calculated again from other starts, with twice the search. Of 63 main-group ones, 59 kept their ionisation energies and adiabatic affinity within 0.05 eV (about 0.5% of an ionisation energy), and in 1 a value changed by over 0.2 eV or only one search found the ion. Of 57 with a transition metal, 54 kept their ionisation energies and adiabatic affinity within 0.05 eV (about 0.5% of an ionisation energy), and in none a value changed by over 0.2 eV or only one search found the ion.", "check_in_a_second_code": "Psi4 1.11 repeated ωB97M-V's single points for 56 small molecules drawn at random, from its own first guess and with no search for the electronic state. Of 99 adiabatic ionisation energies and affinities, 88 agree within 0.02 eV (about 0.2% of an ionisation energy, or 1% of an affinity), and 9 differ by over 0.1 eV. In 8 of those Psi4's total energies are the higher, as they would be if it stopped in a higher state. The median difference is 0.3 meV. ", "doubts": ["Some of these results are doubtful; see the notes after them."], "ionisation": {"vertical_ionisation_energy": {"eV": {"ωB97M-V": 6.39, "PBE0-D3(BJ)": 6.08, "r²SCAN-D4": 5.9, "B2GP-PLYP-D3(BJ)": 6.18}, "agreement": "They agree on its sign, and span 0.49 eV (8% of ωB97M-V's).", "of_which_eV": {"spin–orbit": 0.01}}, "adiabatic_ionisation_energy": {"eV": {"ωB97M-V": 6.35, "PBE0-D3(BJ)": 6.06, "r²SCAN-D4": 5.92, "B2GP-PLYP-D3(BJ)": 6.11}, "agreement": "They agree on its sign, and span 0.43 eV (7% of ωB97M-V's).", "of_which_eV": {"zero-point": 0.02, "spin–orbit": 0.01}}, "the_ion's_relaxation_from_the_neutral's_structure_in_ωB97M-V_eV": -0.06, "the_orbital_that_is_emptied_in_ωB97M-V": {"percent_on": {"Mo 4d": 70, "Mo 5s": 21}, "rms_radius_Å": 1.5, "without_that_electron_it_is_a": "doublet"}}, "attachment": {"adiabatic_electron_affinity": {"eV": {"ωB97M-V": 0.73, "PBE0-D3(BJ)": 0.69, "r²SCAN-D4": 0.64, "B2GP-PLYP-D3(BJ)": 0.5}, "agreement": "They agree on its sign, and span 0.23 eV (32% of ωB97M-V's).", "of_which_eV": {"zero-point": 0.12, "spin–orbit": 0.0}}, "anion's_vertical_detachment_energy": {"eV": {"ωB97M-V": 0.99, "PBE0-D3(BJ)": 0.79, "r²SCAN-D4": 0.76, "B2GP-PLYP-D3(BJ)": 0.84}, "agreement": "They agree on its sign, and span 0.23 eV (23% of ωB97M-V's).", "of_which_eV": {"spin–orbit": 0.0}}, "the_extra_electron's_orbital_in_the_relaxed_anion_in_ωB97M-V": {"percent_on": {"Mo 4d": 68, "Mo 5s": 25}, "rms_radius_Å": 1.7, "without_that_electron_it_is_a": "triplet"}, "notes": ["At the neutral's structure, MoO(NMe2)2⁻ isn't bound in these calculations, so no vertical affinity is given.", "With its dipole of 3.5 D in ωB97M-V, the neutral may hold an electron very weakly at its own structure, farther out than these bases reach."]}, "breaking": {"a_threshold_is": "The least energy that an electron has to bring, for two parts at rest in their lowest forms. An ion can appear later than that, since no barrier or rate of breaking is calculated, and attachment happens only at the molecule's resonances, which aren't calculated either. A negative threshold means that the step gives out energy. To break a bond into neutrals or an ion pair, an electron usually has to excite the molecule first, which can take several eV more than the energy given. Only the breaks that are listed were calculated, and another, such as one within a ligand or the loss of H2 or HX, may need less.", "breaks": [{"parts": [{"species": "Mo(NMe2)2", "name": "bis(dimethylamido)molybdenum", "spins": {"Mo(NMe2)2": "quintet", "Mo(NMe2)2⁺": "quartet", "Mo(NMe2)2⁻": "quartet"}, "in_ωB97M-V_eV": {"adiabatic ionisation energy": 5.84, "adiabatic electron affinity": 0.59}}, {"species": "O", "name": "oxygen atom", "spins": {"O": "triplet", "O⁺": "quartet", "O⁻": "doublet"}, "in_ωB97M-V_eV": {"adiabatic ionisation energy": 13.79, "adiabatic electron affinity": 1.47}}], "thresholds": [{"bond dissociation energy at 0 K": "MoO(NMe2)2 → Mo(NMe2)2 + O", "eV": {"ωB97M-V": 6.72, "PBE0-D3(BJ)": 6.42, "r²SCAN-D4": 6.79, "B2GP-PLYP-D3(BJ)": 7.08}, "agreement": "They agree on its sign, and span 0.66 eV (10% of ωB97M-V's).", "of_which_eV": {"zero-point": -0.14, "spin–orbit": 0.01}}, {"dissociative ionisation": "e⁻ + MoO(NMe2)2 → Mo(NMe2)2⁺ + O + 2 e⁻", "eV": {"ωB97M-V": 12.56, "PBE0-D3(BJ)": 12.2, "r²SCAN-D4": 12.48, "B2GP-PLYP-D3(BJ)": 12.76}, "agreement": "They agree on its sign, and span 0.56 eV (4% of ωB97M-V's).", "of_which_eV": {"zero-point": -0.11, "spin–orbit": 0.01}, "dissociation_energy_of_MoO(NMe2)2⁺_into_these_in_ωB97M-V_eV": 6.21}, {"dissociative ionisation": "e⁻ + MoO(NMe2)2 → Mo(NMe2)2 + O⁺ + 2 e⁻", "eV": {"ωB97M-V": 20.51, "PBE0-D3(BJ)": 20.25, "r²SCAN-D4": 20.48, "B2GP-PLYP-D3(BJ)": 20.73}, "agreement": "They agree on its sign, and span 0.48 eV (2% of ωB97M-V's).", "of_which_eV": {"zero-point": -0.14, "spin–orbit": 0.01}, "dissociation_energy_of_MoO(NMe2)2⁺_into_these_in_ωB97M-V_eV": 14.16}, {"dissociative attachment": "e⁻ + MoO(NMe2)2 → Mo(NMe2)2⁻ + O", "eV": {"ωB97M-V": 6.13, "PBE0-D3(BJ)": 6.11, "r²SCAN-D4": 6.53, "B2GP-PLYP-D3(BJ)": 6.68}, "agreement": "They agree on its sign, and span 0.57 eV (9% of ωB97M-V's).", "of_which_eV": {"zero-point": -0.19, "spin–orbit": 0.01}, "dissociation_energy_of_MoO(NMe2)2⁻_into_these_in_ωB97M-V_eV": 6.86}, {"dissociative attachment": "e⁻ + MoO(NMe2)2 → Mo(NMe2)2 + O⁻", "eV": {"ωB97M-V": 5.25, "PBE0-D3(BJ)": 5.05, "r²SCAN-D4": 5.3, "B2GP-PLYP-D3(BJ)": 5.71}, "agreement": "They agree on its sign, and span 0.66 eV (13% of ωB97M-V's).", "of_which_eV": {"zero-point": -0.14, "spin–orbit": 0.01}, "dissociation_energy_of_MoO(NMe2)2⁻_into_these_in_ωB97M-V_eV": 5.98}, {"ion pair": "e⁻ + MoO(NMe2)2 → Mo(NMe2)2⁺ + O⁻ + e⁻", "eV": {"ωB97M-V": 11.1, "PBE0-D3(BJ)": 10.83, "r²SCAN-D4": 10.99, "B2GP-PLYP-D3(BJ)": 11.39}, "agreement": "They agree on its sign, and span 0.56 eV (5% of ωB97M-V's).", "of_which_eV": {"zero-point": -0.11, "spin–orbit": 0.0}}]}, {"parts": [{"species": "MoO(NMe2)", "name": "(dimethylamido)oxomolybdenum", "spins": {"MoO(NMe2)": "quartet", "MoO(NMe2)⁺": "triplet", "MoO(NMe2)⁻": "triplet"}, "in_ωB97M-V_eV": {"adiabatic ionisation energy": 7.11, "adiabatic electron affinity": 0.85}}, {"species": "NMe2", "name": "dimethylaminyl radical", "spins": {"NMe2": "doublet", "NMe2⁺": "singlet", "NMe2⁻": "singlet"}, "in_ωB97M-V_eV": {"adiabatic ionisation energy, to NMe2⁺ (rearranged)": 5.76, "adiabatic electron affinity": 0.47}, "notes": ["NMe2⁺ has 1 stretched or broken C–H bond (1.97 Å) and 1 new N–H contact at a bonding distance (1.02 Å).", "In the search's def2-SVP, the lowest form with the neutral's bonds is a triplet 3.2 eV higher, which may not be a minimum."]}], "thresholds": [{"bond dissociation energy at 0 K": "MoO(NMe2)2 → MoO(NMe2) + NMe2", "eV": {"ωB97M-V": 3.29, "PBE0-D3(BJ)": 3.06, "r²SCAN-D4": 3.04, "B2GP-PLYP-D3(BJ)": 3.5}, "agreement": "They agree on its sign, and span 0.46 eV (14% of ωB97M-V's).", "of_which_eV": {"zero-point": -0.16, "spin–orbit": 0.0}}, {"dissociative ionisation": "e⁻ + MoO(NMe2)2 → MoO(NMe2)⁺ + NMe2 + 2 e⁻", "eV": {"ωB97M-V": 10.4, "PBE0-D3(BJ)": 10.25, "r²SCAN-D4": 10.3, "B2GP-PLYP-D3(BJ)": 10.57}, "agreement": "They agree on its sign, and span 0.32 eV (3% of ωB97M-V's).", "of_which_eV": {"zero-point": -0.15, "spin–orbit": 0.0}, "dissociation_energy_of_MoO(NMe2)2⁺_into_these_in_ωB97M-V_eV": 4.05}, {"dissociative ionisation": "e⁻ + MoO(NMe2)2 → MoO(NMe2) + NMe2⁺ (rearranged) + 2 e⁻", "eV": {"ωB97M-V": 9.05, "PBE0-D3(BJ)": 8.94, "r²SCAN-D4": 9.03, "B2GP-PLYP-D3(BJ)": 9.23}, "agreement": "They agree on its sign, and span 0.29 eV (3% of ωB97M-V's).", "of_which_eV": {"zero-point": -0.01, "spin–orbit": 0.0}, "dissociation_energy_of_MoO(NMe2)2⁺_into_these_in_ωB97M-V_eV": 2.69}, {"dissociative attachment": "e⁻ + MoO(NMe2)2 → MoO(NMe2)⁻ + NMe2", "eV": {"ωB97M-V": 2.43, "PBE0-D3(BJ)": 2.44, "r²SCAN-D4": 2.45, "B2GP-PLYP-D3(BJ)": 2.78}, "agreement": "They agree on its sign, and span 0.35 eV (14% of ωB97M-V's).", "of_which_eV": {"zero-point": -0.2, "spin–orbit": 0.0}, "dissociation_energy_of_MoO(NMe2)2⁻_into_these_in_ωB97M-V_eV": 3.17}, {"dissociative attachment": "e⁻ + MoO(NMe2)2 → MoO(NMe2) + NMe2⁻", "eV": {"ωB97M-V": 2.82, "PBE0-D3(BJ)": 2.66, "r²SCAN-D4": 2.64, "B2GP-PLYP-D3(BJ)": 3.04}, "agreement": "They agree on its sign, and span 0.40 eV (14% of ωB97M-V's).", "of_which_eV": {"zero-point": -0.24, "spin–orbit": 0.0}, "dissociation_energy_of_MoO(NMe2)2⁻_into_these_in_ωB97M-V_eV": 3.55}, {"ion pair": "e⁻ + MoO(NMe2)2 → MoO(NMe2)⁻ + NMe2⁺ (rearranged) + e⁻", "eV": {"ωB97M-V": 8.19, "PBE0-D3(BJ)": 8.33, "r²SCAN-D4": 8.45, "B2GP-PLYP-D3(BJ)": 8.51}, "agreement": "They agree on its sign, and span 0.32 eV (4% of ωB97M-V's).", "of_which_eV": {"zero-point": -0.05, "spin–orbit": 0.0}}]}], "notes": ["In ωB97M-V the lowest dissociative ionisation here is e⁻ + MoO(NMe2)2 → MoO(NMe2) + NMe2⁺ (rearranged) + 2 e⁻, at 9.05 eV. It's the lowest in the other methods too.", "Of the thresholds given, the lowest whose ion keeps its own bonds is e⁻ + MoO(NMe2)2 → MoO(NMe2)⁺ + NMe2 + 2 e⁻, at 10.40 eV.", "In ωB97M-V the lowest dissociative attachment here is e⁻ + MoO(NMe2)2 → MoO(NMe2)⁻ + NMe2, at 2.43 eV. It's the lowest in the other methods too."]}, "structures": [{"species": "MoO(NMe2)2", "spin": "singlet", "spins_relaxed": ["singlet", "triplet"], "electronic_energies_of_other_low_spins_over_this_one_eV": {"triplet": {"ωB97M-V": 0.24, "PBE0-D3(BJ)": 0.07, "r²SCAN-D4": 0.12, "B2GP-PLYP-D3(BJ)": 0.33}}, "starts_relaxed": {"by the learned potential": 66, "by DFT": 3}, "in_ωB97X-D3(BJ)": {"parts": [{"part": "Mo", "count": 1, "Hirshfeld_charge_e": 0.5}, {"part": "O", "count": 1, "distances_Å": {"Mo–O": 1.66}, "Hirshfeld_charge_e": -0.38}, {"part": "NMe2", "count": 2, "distances_Å": {"Mo–N": 1.919}, "Hirshfeld_charge_e": -0.06}], "angles_degrees": {"N–Mo–N": [126], "N–Mo–O": [117]}, "zero_point_energy_eV": 4.592, "atoms_Å": "Mo 0.000 0.000 0.000; O 1.306 0.486 0.902; C 1.018 1.413 -2.366; N -0.057 0.588 -1.826; C -1.087 0.310 -2.809; H 1.782 1.607 -1.601; H 0.623 2.383 -2.718; H 1.503 0.906 -3.220; H -0.666 -0.229 -3.678; H -1.547 1.247 -3.171; H -1.884 -0.314 -2.379; C -1.118 -1.471 2.284; N -1.302 -1.096 0.886; C -2.524 -1.639 0.325; H -1.959 -1.100 2.898; H -1.072 -2.570 2.387; H -0.186 -1.047 2.681; H -2.640 -1.342 -0.727; H -2.519 -2.744 0.367; H -3.408 -1.275 0.880"}}, {"species": "MoO(NMe2)2⁺", "spin": "doublet", "⟨S²⟩_in_ωB97M-V": 0.76, "starts_relaxed": {"by the learned potential": 26, "by DFT": 2}, "in_ωB97X-D3(BJ)": {"parts": [{"part": "Mo", "count": 1, "Hirshfeld_charge_e": 0.89, "Hirshfeld_spin": 1.03}, {"part": "O", "count": 1, "distances_Å": {"Mo–O": 1.645}, "Hirshfeld_charge_e": -0.28, "Hirshfeld_spin": 0.0}, {"part": "NMe2", "count": 2, "distances_Å": {"Mo–N": 1.88}, "Hirshfeld_charge_e": 0.2, "Hirshfeld_spin": -0.01}], "angles_degrees": {"N–Mo–N": [128], "N–Mo–O": [116]}, "zero_point_energy_eV": 4.615, "atoms_Å": "Mo 0.000 0.000 0.000; O 1.296 0.478 0.893; C 1.059 1.405 -2.334; N -0.031 0.578 -1.789; C -1.074 0.285 -2.771; H 1.821 1.601 -1.568; H 0.649 2.363 -2.689; H 1.527 0.879 -3.181; H -0.639 -0.260 -3.624; H -1.517 1.226 -3.135; H -1.871 -0.330 -2.333; C -1.069 -1.464 2.292; N -1.261 -1.079 0.884; C -2.489 -1.620 0.304; H -1.918 -1.098 2.891; H -1.024 -2.562 2.367; H -0.138 -1.039 2.690; H -2.603 -1.313 -0.744; H -2.467 -2.721 0.346; H -3.360 -1.257 0.872"}}, {"species": "MoO(NMe2)2⁻", "spin": "doublet", "⟨S²⟩_in_ωB97M-V": 0.76, "spins_relaxed": ["doublet", "quartet"], "electronic_energies_of_other_low_spins_over_this_one_eV": {"quartet": {"ωB97M-V": 0.3, "PBE0-D3(BJ)": 0.13, "r²SCAN-D4": 0.16, "B2GP-PLYP-D3(BJ)": 0.36}}, "starts_relaxed": {"by the learned potential": 50, "by DFT": 5}, "in_ωB97X-D3(BJ)": {"parts": [{"part": "Mo", "count": 1, "Hirshfeld_charge_e": 0.31, "Hirshfeld_spin": 0.89}, {"part": "O", "count": 1, "distances_Å": {"Mo–O": 1.7}, "Hirshfeld_charge_e": -0.51, "Hirshfeld_spin": 0.0}, {"part": "NMe2", "count": 1, "distances_Å": {"Mo–N": 2.006}, "Hirshfeld_charge_e": -0.38, "Hirshfeld_spin": 0.05}, {"part": "NMe2", "count": 1, "distances_Å": {"Mo–N": 2.017}, "Hirshfeld_charge_e": -0.42, "Hirshfeld_spin": 0.07}], "angles_degrees": {"N–Mo–N": [114], "N–Mo–O": [120, 124]}, "zero_point_energy_eV": 4.475, "atoms_Å": "Mo 0.000 0.000 0.000; O 0.188 -0.470 1.623; C -1.616 -2.286 -1.165; N -0.740 -1.178 -1.446; C -0.347 -1.130 -2.831; H -1.140 -3.269 -1.386; H -1.905 -2.288 -0.102; H -2.552 -2.240 -1.767; H -1.230 -1.051 -3.507; H 0.222 -2.034 -3.146; H 0.296 -0.254 -3.017; C -0.833 2.857 -0.847; N 0.227 1.931 -0.537; C 1.484 2.615 -0.349; H -1.775 2.315 -1.019; H -1.015 3.591 -0.027; H -0.606 3.454 -1.762; H 1.794 3.178 -1.260; H 2.283 1.894 -0.115; H 1.444 3.356 0.483"}}], "notes_on_the_results": {"doubts": ["In the reference determinant of B2GP-PLYP-D3(BJ), Mo(NMe2)2⁻ is a mixture of spins (⟨S²⟩ is 4.14, against 3.75 for a pure quartet), which makes B2GP-PLYP-D3(BJ) less sure.", "In the reference determinant of B2GP-PLYP-D3(BJ), MoO(NMe2)⁻ is a mixture of spins (⟨S²⟩ is 2.22, against 2.00 for a pure triplet), which makes B2GP-PLYP-D3(BJ) less sure.", "In the reference determinant of B2GP-PLYP-D3(BJ), MoO(NMe2)2⁺ at the neutral's structure is a mixture of spins (⟨S²⟩ is 0.96, against 0.75 for a pure doublet), which makes B2GP-PLYP-D3(BJ) less sure."]}, "run_times": ["search over shapes, conformers and spins, with the learned potential OrbMol-v2, 2 runs (11 to 20 atoms): 23 to 123 s each on 4 vCPUs (AMD EPYC, Intel Xeon).", "ωB97X-D3(BJ) relaxations of a neutral species, with its vibrations, and its single points in four functionals and with spin–orbit coupling, and its ions at that structure, its Hartree–Fock orbitals and its dipole in small fields, in PySCF, 3 runs (11 to 20 atoms): 1,061 to 1,868 s each on 8 vCPUs (AMD EPYC).", "search over the ions' shapes, conformers and spins, with the learned potential OrbMol-v2, 4 runs (9 to 20 atoms): 78 to 173 s each on 4 vCPUs (AMD EPYC).", "ωB97X-D3(BJ) relaxations of a cation, with its vibrations, and its single points in four functionals and with spin–orbit coupling, in PySCF, 3 runs (11 to 20 atoms): 1,365 to 2,523 s each on 8 vCPUs (AMD EPYC).", "ωB97X-D3(BJ) relaxations of an anion, with its vibrations, and its single points in four functionals and with spin–orbit coupling, in PySCF, 3 runs (11 to 20 atoms): 1,577 to 3,033 s each on 8 vCPUs (AMD EPYC).", "ωB97X-D3(BJ) relaxations of a neutral species, with its vibrations, and its single points in four functionals and with spin–orbit coupling, and its ions at that structure, its Hartree–Fock orbitals and its dipole in small fields, in PySCF, 2 runs (1 to 9 atoms): 36 to 333 s each on 4 vCPUs (AMD EPYC).", "ωB97X-D3(BJ) relaxations of a cation, with its vibrations, and its single points in four functionals and with spin–orbit coupling, in PySCF, 2 runs (1 to 9 atoms): 7 to 185 s each on 4 vCPUs (AMD EPYC, Intel Xeon).", "ωB97X-D3(BJ) relaxations of an anion, with its vibrations, and its single points in four functionals and with spin–orbit coupling, in PySCF, 2 runs (1 to 9 atoms): 10 to 236 s each on 4 vCPUs (AMD EPYC)."]}